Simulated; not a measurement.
{"formula": "SrPd2In2", "space_group": "P4/nmm", "property": "electric field gradients and quadrupole couplings", "method": {"name": "r²SCAN", "program": "our DFT code", "known_error": "In our tests on 74 crystals, 83 quadrupole couplings of various elements lay typically 10% from the measured ones, and within 25% four times in five, though small ones can be far off."}, "notes": ["The gradients are for atoms at rest. Vzz is the tensor's principal value of largest size. A coupling is the size of eQVzz/h, for the isotope's tabulated quadrupole moment Q (Stone, IAEA, INDC(NDS)-0833, 2021). A site's number counts its element's sites in the structure's order.", "Spin–orbit coupling is left out, which can move the gradients at and beside In. In our tests it moved some heavy elements' by next to nothing, and Bi's in Bi₂Se₃ by over half."], "caution": "Some of these results are doubtful; see the notes after them.", "values": {"sites": {"Sr": {"Vzz_1e21_V_per_m2": 0.27, "asymmetry": 0.0, "isotope": "87Sr", "quadrupole_coupling_size_MHz": 1.97, "highest_NQR_line_MHz": 0.328}, "Pd1": {"Vzz_1e21_V_per_m2": 6.93, "asymmetry": 0.0, "isotope": "105Pd", "quadrupole_coupling_size_MHz": 111, "highest_NQR_line_MHz": 33.2}, "Pd2": {"Vzz_1e21_V_per_m2": -1.08, "asymmetry": 0.0, "isotope": "105Pd", "quadrupole_coupling_size_MHz": 17.2, "highest_NQR_line_MHz": 5.17}, "In1": {"Vzz_1e21_V_per_m2": 3.37, "asymmetry": 0.0, "Vzz_axis": "along c", "isotope": "115In", "quadrupole_coupling_size_MHz": 63.0, "highest_NQR_line_MHz": 10.5}, "In2": {"Vzz_1e21_V_per_m2": -3.64, "asymmetry": 0.0, "Vzz_axis": "along c (towards a neighbouring Pd)", "isotope": "115In", "quadrupole_coupling_size_MHz": 67.9, "highest_NQR_line_MHz": 11.3}}}, "structure": {"origin_choice": 2, "cell": {"a": 4.756, "c": 10.393}, "sites": [["Sr", "2c", 0.25, 0.25, 0.2371], ["Pd", "2a", 0.75, 0.25, 0], ["Pd", "2c", 0.25, 0.25, 0.6263], ["In", "2b", 0.75, 0.25, 0.5], ["In", "2c", 0.25, 0.25, 0.8808]], "relaxed_in": "r²SCAN", "starting_structure": "a calculated one from the Alexandria database"}, "ground_state": {"method": "r²SCAN", "program": "our DFT code", "energy_above_hull_meV_per_atom": 23, "magnetic_order": "none"}, "notes_on_the_results": {"notes": ["By Löwdin's projections, In1's p orbital along the axis of Vzz holds 0.70 electrons, and the two across it 0.68 each on average; In2's p orbital along the axis of Vzz holds 0.74 electrons, and the two across it 0.70 each on average. These counts move charge from anions to cations, so they compare only between sites with like neighbours, and to about 0.03 electron. In our tests an imbalance of under 0.2 electron followed the gradient poorly.", "The gradient at Pd1 and Pd2 is what is left of large parts that cancel. In our repeats of gradients over 0.3 × 10²¹ V/m² that passed our other checks, our DFT code's and VASP's sizes differed by over a quarter at 3 of 36 sites of Pd and 12 of 55 of Pt.", "At Sr, Pd1 and Pd2, a coarser mesh of k-points may change the gradient by up to a quarter, or by 0.04 × 10²¹ V/m² where it is small."]}, "run_times": {"this_property": ["Our DFT code, r²SCAN single point with electric field gradients (10 atoms, 1,690 k-points): 19 s on 16 vCPUs (AMD EPYC).", "Our DFT code, r²SCAN single point with electric field gradients (10 atoms, 768 k-points): 28 s on 4 vCPUs (AMD EPYC).", "Our DFT code, r²SCAN single point (10 atoms, 384 k-points): 33 s on 4 vCPUs (AMD EPYC).", "Together these used 9.1 vCPU-minutes."]}}